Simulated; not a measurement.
{"formula": "C9H21Bi", "space_group": "Pc", "property": "band gap", "method": {"name": "HSE06, without phonons or spin–orbit coupling, but for the values that name the coupling", "program": "dft", "known_error": "In our tests on crystals of molecules or rare-gas atoms, HSE06's gap was 2 to 4.6 eV narrower than our G₀W₀'s and 3.8 narrower than one measured band gap, though 0.3 above one edge of absorption."}, "notes": ["The change that spin–orbit coupling makes to the gap is from HSE06 made self-consistent with it.", "Coordinates of k are in the reciprocal axes of the conventional cell."], "structure": {"cell": {"a": 7.551, "b": 9.792, "c": 8.753, "beta": 124.12}, "sites": [["C", "2a", 0, 0.0102, 0], ["C", "2a", 0.0067, 0.2135, 0.6417], ["C", "2a", 0.1377, 0.0919, 0.6524], ["C", "2a", 0.1968, 0.4235, 0.4152], ["C", "2a", 0.2449, 0.2799, 0.3831], ["C", "2a", 0.3709, 0.2826, 0.2956], ["C", "2a", 0.5467, 0.3205, 0.8531], ["C", "2a", 0.5899, 0.2674, 0.034], ["C", "2a", 0.7428, 0.3872, 0.8775], ["Bi", "2a", 0.429, 0.1452, 0.6436], ["H", "2a", 0.1062, 0.4258, 0.4778], ["H", "2a", 0.0882, 0.1014, 0.0078], ["H", "2a", 0.1016, 0.2893, 0.7493], ["H", "2a", 0.0953, 0.2235, 0.294], ["H", "2a", 0.1028, 0.4787, 0.2836], ["H", "2a", 0.2119, 0.042, 0.7871], ["H", "2a", 0.2804, 0.3342, 0.1611], ["H", "2a", 0.3439, 0.4818, 0.5043], ["H", "2a", 0.4121, 0.1804, 0.2744], ["H", "2a", 0.4139, 0.393, 0.7909], ["H", "2a", 0.4473, 0.2235, 0.0176], ["H", "2a", 0.5212, 0.3388, 0.3818], ["H", "2a", 0.6468, 0.3494, 0.137], ["H", "2a", 0.7145, 0.4228, 0.7471], ["H", "2a", 0.7135, 0.1883, 0.094], ["H", "2a", 0.7935, 0.4761, 0.9697], ["H", "2a", 0.8785, 0.3167, 0.9394], ["H", "2a", 0.865, 0.0434, 0.0057], ["H", "2a", 0.9296, 0.2643, 0.5077], ["H", "2a", 0.8778, 0.1799, 0.6562], ["H", "2a", 0.9302, 0.0352, 0.3633]], "relaxed_in": "r²SCAN+rVV10", "starting_structure": "a measured one from the Crystallography Open Database"}, "values": {"band_gap_eV": 4.7, "gap_type": "direct", "valence_top_at": "zone-boundary point k = (0, 0.5, 0)", "conduction_bottom_at": "zone-boundary point k = (0, 0.5, 0)", "least_direct_gap_eV": 4.7, "band_gap_with_spin_orbit_eV": 4.42, "gap_type_with_spin_orbit": "indirect, but nearly direct", "least_direct_gap_with_spin_orbit_eV": 4.43}, "ground_state": {"method": "r²SCAN+rVV10", "program": "dft", "energy_above_hull_meV_per_atom": 105, "band_gap_eV": 4.04, "band_gap_with_spin_orbit_eV": 3.77, "magnetic_order": "none"}, "notes_on_the_results": {"notes": ["The valence bands are as high at a point near k = (0.08, 0.5, 0.21), to within 0.01 eV.", "The remaining notes are on the crystal's structure and ground state.", "Its volume ends 6% smaller than in the measured structure from which it began. The calculation leaves out thermal and zero-point expansion."]}, "run_times": {"this_property": ["HSE06 single point with band energies, 2 runs (62 atoms): 65 s (12 k-points, bands at 7 k-points) and 81 s (8 k-points, bands at 4 k-points) on 16 vCPUs (Intel Xeon).", "HSE06+SOC single point with band energies (62 atoms, 8 k-points, bands at 4 k-points): 4.0 min on 32 vCPUs (Intel Xeon).", "Together these used 2.8 vCPU-hours."]}}